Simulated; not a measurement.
{"formula": "NbRh3", "space_group": "Pm-3m", "property": "relaxed structure and ground state", "method": {"name": "vdW-DF3-opt2", "program": "VASP 6.6.1", "in_general": "The crystal is relaxed with density functional theory in VASP, a plane-wave PAW code, using vdW-DF3-opt2, a nonlocal van der Waals functional, with spin. DFT starts from a learned potential's guess (PET-MAD or PET-OMat) where that lies near the starting structure, and from the starting structure too where the guess goes far. A few collinear magnetic orders are tried wherever a moment survives, and the relaxation keeps the starting symmetry unless such an order lowers it. All this is at 0 K, for perfectly ordered crystals, without zero-point energy, spin–orbit coupling or a Hubbard U. VASP gives the energies, forces and stresses, and our own optimiser moves the atoms and the cell, with the stress corrected for the finite cutoff."}, "values": {"volume_Å3_per_atom": 14.47, "density_g_per_cm3": 11.52, "formation_energy_eV_per_atom": -0.543, "band_gap_eV": 0.0, "magnetic_order": "none"}, "structure": {"cell": {"a": 3.868}, "sites": [["Nb", "1a", 0, 0, 0], ["Rh", "3c", 0, 0.5, 0.5]], "relaxed_in": "vdW-DF3-opt2", "starting_structure": "a measured one from the Crystallography Open Database", "before_relaxation": {"space_group": "Pm-3m", "cell": {"a": 3.857}, "sites": [["Nb", "1a", 0, 0, 0], ["Rh", "3c", 0, 0.5, 0.5]]}}, "measured": ["Measured at an unlisted temperature: a = 3.857 Å (Transactions of the Metallurgical Society of AIME 230, 1250, 1964; COD 1539040). The relaxed volume is 0.9% larger."], "notes_on_the_results": {"notes": ["Relaxed NbRh₃: space group Pm-3m, 4 atoms in the primitive cell, 14.47 Å³ per atom, 11.52 g/cm³", "Neighbours: Nb has 12 Rh at 2.74 Å [cuboctahedron]. Rh has 4 Nb at 2.74 Å and 8 Rh at 2.74 Å [cuboctahedron]. The shortest Nb–Nb distance is 3.87 Å.", "Formation energy: −0.543 eV per atom, from bcc Nb (space group Im-3m) and fcc Rh (space group Fm-3m).", "Magnetism: no moments. No lower state came from starting with parallel spins.", "Band gap (vdW-DF3-opt2): none, so it is a metal. The density of states at the Fermi level, averaged over about 0.1 eV, is 0.54 per eV per atom."]}, "run_times": {"this_calculation": ["VASP, vdW-DF3-opt2 single point, 3 runs (4 atoms, light settings): from 14 s (500 k-points) to 37 s (500 k-points, spin-polarised) on 16 vCPUs, summing to 69 s.", "The learned potential PET-OMat, finite-difference Hessian to precondition DFT's relaxation, 2 runs (4 atoms): 6 to 9 s each on 4 vCPUs (AMD EPYC).", "VASP, vdW-DF3-opt2 relaxation, 2 runs (4 atoms, 3 steps): 66 s (500 k-points) and 2.0 min (2,048 k-points) on 16 vCPUs (AMD EPYC).", "VASP, vdW-DF3-opt2 single point with band energies (4 atoms, 686 k-points, bands at 85 k-points): 46 s on 16 vCPUs (Intel Xeon).", "Together these used 82 vCPU-minutes."]}}